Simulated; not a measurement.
{"step": "Ti(NH3)Cl4* → Ti(NH2)Cl4* + H*", "face": "TiN(100)", "about": "Part of a network of reactions for the thermal atomic layer deposition of TiN on itself. The slab was cut from the crystal at rev-vdW-DF2's lattice (a = 4.230 Å), and is 6.4 Å thick, with its lowest 50% of atoms held and N and Ti outermost. In rev-vdW-DF2 it had the lowest surface energy of 6 endings with the film's own formula, of 6 low-index faces that aren't polar, each in its smallest cell. In rev-vdW-DF2's tests of this slab with Cl, CO and an adatom, a finer k-mesh than the energies' moved an energy of adsorption by up to 0.03 eV (1.4%), a wider cell (where the site was the same) by 0.010 eV (0.5%), and more held layers by 0.12 eV (6.2%), where the percentages are of those energies' mean size. Its low work function can bring the program's warning of density in the vacuum, but 7.5 Å more vacuum moved the energies of NH₃, NH₂ and Br by under 0.001 eV (0.1% of their binding). Vibrations are taken on a rigid slab, so by the reduced mass the stretch of a bond to one of its N, other than H's, can be a quarter or more too low.", "method": "Plane-wave PAW DFT in our DFT code. rev-vdW-DF2 made the structures and vibrations, from starts that learned potentials proposed, and r²SCAN+rVV10, optB88-vdW and RPBE are single points on those structures. optB88-vdW is close kin to rev-vdW-DF2, so their agreement shows little, and RPBE has no dispersion, so it binds large fragments too weakly. A star marks what is adsorbed. Each fragment is alone in its cell on a clean face, where a film that grows is crowded and rough. Energies are electronic, with no zero-point energy unless they say so. The slab is Ti48N48, with its lowest 48 atoms held, in a cell of 1.07 nm² by 25 Å, with a dipole correction. Its k-mesh is 2×2 shifted for structures and 3×3 for energies, which are extrapolated from a Gaussian smearing of 0.2 eV. Each energy had a search for lower electronic states. rev-vdW-DF2's also tested for a magnet, and the other methods have spin only where it found one. Wavenumbers are with the slab held still, so by the reduced mass the stretch of a bond to one of its atoms is too low, by up to about half where that atom is much the lighter. Reactants and products are each at their lowest found, and apart, from runs that aren't among those timed here. Atoms count as bonded within 1.22 times the sum of their covalent radii plus 0.1 Å, and hollows of different stacking aren't told apart.", "search": "The learned potential PET-MAD began 18 scans and 40 guesses with the bonds half made, and refined the lowest, which it also tried at 24 other places. Another learned potential climbed from 32 copies of the lowest tops. DFT tried 2 of the lowest paths, and a lower one may exist. Moves between sites and conformers are taken to be faster than the step. One calculator jumped between all these structures, which is the likely cause of any warning on its trajectory's energy.", "known_errors": ["Against 15 barriers of small molecules on Ru, Rh, Ir and NiAl, derived from measurements (three are those of functionals that match molecular beams, one of them RPBE), the mean absolute error was 0.41 eV (46% of the mean size) in rev-vdW-DF2, 0.50 (55%) in r²SCAN+rVV10, 0.35 (39%) in optB88-vdW and 0.16 (18%) in RPBE. On average rev-vdW-DF2 put the 7 from the gas 0.56 eV (77%) too low, the 5 splittings on the surface 0.29 eV (31%) too low and the 3 recombinations 0.28 eV (22%) too high. In rev-vdW-DF2, 29 differences between them of over 0.2 eV (0.87 on average) were 58% off, and 86% had the right sign. So rev-vdW-DF2 missed our pass mark (0.2 eV and 25%, with differences under 50% off and 85% right in sign). RPBE met it. Trends between faces are barely tested. No measured case had a halogen, a precursor or a large ligand, or was on Mo or a silicide.", "In all 26 whole reactions that were checked against tabulated enthalpies (of metal halides, carbonyls and RuO₄), all four methods put the way from the gaseous precursor to the film too far uphill, by a mean 1.6 to 1.9 eV a molecule (47% to 57% of the mean size). Their spread doesn't show this error, and how it's shared among the steps is unknown.", "A random 162 steps were searched again on PET-MAD alone, about three times as hard and from another seed. In rev-vdW-DF2 its top was over 0.1 eV lower (about 14% of a typical barrier) in 24, and that much higher in 11. Only 10 of the lower ones were converged saddles that lead to the products, and those were at most 0.5 eV lower.", "As a test of the program alone, VASP made r²SCAN+rVV10 single points on the same structures for 1099 steps of smaller fragments without spin. Its barriers differed from our DFT code's by a mean 0.004 eV (0.6% of their mean size), and by at most 0.03."], "outcome": "The top is a saddle that was converged on DFT's forces, with a negative curvature along its mode. DFT relaxations from its two sides gave the structures before and after it. Those could stop at 0.05 eV/Å, so either may be a shelf and no true minimum.", "top_above_the_reactants_eV": {"rev-vdW-DF2": 1.72, "r²SCAN+rVV10": 1.78, "optB88-vdW": 1.77, "RPBE": 1.8, "range": "0.08 eV, 5% of their mean size (0.06 eV without RPBE)"}, "reaction_energy_eV": {"rev-vdW-DF2": 0.91, "r²SCAN+rVV10": 0.73, "optB88-vdW": 0.81, "RPBE": 0.87, "range": "0.18 eV, 22% of their mean size (0.18 eV without RPBE)", "signs": "agree"}, "rates": {"about": "By transition-state theory, at kT/h over the highest in free energy of the top and the two sides, with no tunnelling, diffusion or count of equivalent paths. Where two fragments meet, a constant is per site, and is to be multiplied by both coverages. The adsorbate's atoms vibrate harmonically on a rigid slab, with imaginary modes and those under 50 cm⁻¹ raised to that, which understates the entropy of what is loosely bound.", "°C": [200, 300, 400], "forward": {"rev-vdW-DF2_zero_point_change_to_the_top_eV": -0.15, "rev-vdW-DF2_prefactor_over_the_top_at_300_°C_per_s": "8.9e+11", "log10_rate_constant_per_s": {"rev-vdW-DF2": [-4.7, -1.8, 0.3], "r²SCAN+rVV10": [-5.4, -2.4, -0.2], "optB88-vdW": [-5.3, -2.3, -0.2], "RPBE": [-5.6, -2.5, -0.4], "range": [0.9, 0.7, 0.7], "range_without_RPBE": [0.7, 0.6, 0.5]}}, "backward": {"rev-vdW-DF2_zero_point_change_to_the_top_eV": 0.03, "rev-vdW-DF2_prefactor_over_the_top_at_300_°C_per_s": "5.0e+12", "log10_rate_constant_per_s": {"rev-vdW-DF2": [3.9, 5.4, 6.5], "r²SCAN+rVV10": [1.2, 3.2, 4.6], "optB88-vdW": [2.1, 4.0, 5.3], "RPBE": [2.5, 4.3, 5.6], "range": [2.7, 2.2, 1.9], "range_without_RPBE": [2.7, 2.2, 1.9]}}}, "in_rev-vdW-DF2": {"apart": {"Ti(NH3)Cl4*": "Ti to 1 N and 4 Ti; Cl to 1 Ti (×4)", "Ti(NH2)Cl4*": "Ti to 1 N and 4 Ti; Cl to 1 Ti (×3); N to 1 Ti", "H*": "H to 1 Ti"}, "along_the_path": {"before": {"eV_against_the_top_on_the_structures_mesh": -0.66, "parting_N6–H7_Å": 1.03, "bonded": "Ti to 1 N and 4 Ti; Cl to 1 Ti (×3); N to 1 Ti"}, "top": {"eV_against_the_top_on_the_structures_mesh": 0.0, "parting_N6–H7_Å": 1.4, "bonded": "Ti to 1 N and 4 Ti; Cl to 1 Ti (×3); N to 1 Ti; H to 1 N and 1 Ti"}, "after": {"eV_against_the_top_on_the_structures_mesh": -0.43, "parting_N6–H7_Å": 2.21, "bonded": "Ti to 1 N and 4 Ti; Cl to 1 Ti (×3); N to 1 Ti; H to 1 N"}}, "at_the_top": {"bonds_to_the_slab_Å": {"Ti1–N(s)": [2.12], "Ti1–Ti(s)": [3.0, 3.13, 3.14, 3.19], "Cl2–Ti(s)": [2.45], "Cl3–Ti(s)": [2.45], "Cl4–Ti(s)": [2.47], "N6–Ti(s)": [2.2], "H7–N(s)": [1.32], "H7–Ti(s)": [1.98]}, "own_bonds_Å": {"Ti1–Cl2": 2.41, "Ti1–Cl3": 2.41, "Ti1–Cl4": 2.42, "Ti1–Cl5": 2.32, "Ti1–N6": 2.31, "N6–H8": 1.03, "N6–H9": 1.03}, "bader_charge_e": -0.78, "bader_charges_e": {"Ti1": 1.81, "Cl2": -0.64, "Cl3": -0.64, "Cl4": -0.64, "Cl5": -0.6, "N6": -1.24, "H7": 0.41, "H8": 0.38, "H9": 0.38}, "work_function_eV": {"clean": 3.17, "with_it": 5.03}, "d_band_centre_of_the_bonded_atoms_when_clean_eV": 0.79, "largest_move_of_a_slab_atom_Å": 0.16, "wavenumbers_cm-1": "1422i 77 81 86 97 125 152 162 170 173 209 235 238 255 280 307 340 387 447 523 690 791 1263 1463 1524 3345 3424", "structure_Å": "Ti1 0.00 0.00 2.23; Cl2 -2.35 -0.48 2.41; Cl3 2.36 0.46 2.41; Cl4 0.47 -2.36 2.47; Cl5 -0.07 0.36 4.52; N6 -0.45 2.26 2.09; H7 -0.67 3.34 1.22; H8 0.32 2.58 2.68; H9 -1.29 2.25 2.68; Ti(s) -0.37 1.88 -0.08; Ti(s) 2.16 0.27 -0.03; Ti(s) -2.10 -0.58 -0.03; Ti(s) 0.44 -2.25 0.00; N(s) 0.03 -0.16 0.11; N(s) -0.80 4.01 0.09"}}, "run_times": ["a search for a fragment's poses with the learned potential PET-MAD (105 atoms): 440 s on 16 vCPUs (Intel Xeon).", "a search for a step's saddles with the learned potential PET-MAD (105 atoms): 993 s on 16 vCPUs (Intel Xeon).", "rev-vdW-DF2 search for a saddle and its ends in our DFT code, with the learned potential PET-MAD choosing the steps (105 atoms): 662 s on 16 vCPUs (Intel Xeon).", "rev-vdW-DF2 relaxation of a slab in our DFT code (96 atoms): 72 s on 16 vCPUs (Intel Xeon).", "rev-vdW-DF2 single point on a slab in our DFT code, with a search for lower electronic states, 3 runs (96 to 105 atoms): 53 to 339 s each on 16 vCPUs (AMD EPYC, Intel Xeon).", "r²SCAN+rVV10 single point on a slab in our DFT code, with a search for lower electronic states, 2 runs (96 to 105 atoms): 141 to 170 s each on 16 vCPUs (AMD EPYC).", "optB88-vdW single point on a slab in our DFT code, with a search for lower electronic states, 2 runs (96 to 105 atoms): 53 to 225 s each on 16 vCPUs (AMD EPYC, Intel Xeon).", "RPBE single point on a slab in our DFT code, with a search for lower electronic states, 2 runs (96 to 105 atoms): 125 to 135 s each on 16 vCPUs (Intel Xeon).", "searches for saddles and their ends with a learned potential, and not DFT (105 atoms): 10 s on one shared H100.", "rev-vdW-DF2 force constants of an adsorbate by finite differences in our DFT code, 2 runs (105 atoms): 352 to 907 s each on 16 vCPUs (AMD EPYC)."]}